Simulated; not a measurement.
{"formula": "Ca4MgSe5", "space_group": "R-3m", "property": "Seebeck coefficient against doping and temperature", "of": {"carriers": "holes"}, "method": {"name": "Boltzmann equation at a constant relaxation time, on r²SCAN's bands with spin–orbit coupling and without rVV10", "program": "The DFT code and BoltzTraP2 26.3.1", "known_error": "In our only tests with gaps over 1 eV in r²SCAN, on three oxides and TiCoSb, whose gaps reach 2.2 eV, it fell short of all 14 measured coefficients, typically by a third. Our checks add no k-points between the lines that a note describes, so a value can occasionally be off by several times what they show, above all where many bands cross near an edge, as in a supercell."}, "notes": ["Each mass is that of one parabolic band with as many holes and the same conductivity or Seebeck coefficient.", "The values without an axis are for grains of all orientations side by side.", "While one sign of carrier conducts, the coefficient depends on how the relaxation time changes with energy, and not on its length. The second set of values has scattering in proportion to the density of states, which in doped crystals missed measurements by more, nearly always falling short, and sometimes had the wrong sign.", "Doping only moves the Fermi level in the static crystal's bands, which is crude at 10²¹ per cm³. Phonon drag and polarons are left out, and whether the crystal can be so doped or so heated isn't calculated.", "The remaining notes are on the crystal's structure and ground state.", "The gap in r²SCAN+rVV10 is typically 20 to 30% too narrow, by our tests."], "caution": "Some of these results are doubtful; see the notes after them.", "structure": {"cell": {"a": 4.114, "c": 50.422}, "sites": [["Ca", "6c", 0, 0, 0.2009], ["Ca", "6c", 0, 0, 0.3974], ["Mg", "3a", 0, 0, 0], ["Se", "3b", 0, 0, 0.5], ["Se", "6c", 0, 0, 0.0983], ["Se", "6c", 0, 0, 0.3038]], "relaxed_in": "r²SCAN+rVV10", "starting_structure": "a calculated one from the Alexandria database"}, "values": {"net_doping_per_cm3": [1e+18, 1e+19, 1e+20, 1e+21], "seebeck_coefficient_microvolt_per_K": {"300 K": [469, 279, 121, 34], "600 K": [575, 378, 192, 68], "900 K": [636, 438, 247, 103]}, "seebeck_coefficient_with_scattering_by_density_of_states_microvolt_per_K": {"300 K": [378, 193, 69, 2], "600 K": [498, 303, 130, 13], "900 K": [561, 364, 177, 32]}, "seebeck_coefficient_by_axis_microvolt_per_K": {"a": {"300 K": [491, 300, 133, 35], "600 K": [593, 396, 207, 71], "900 K": [651, 453, 260, 106]}, "c": {"300 K": [438, 249, 97, 28], "600 K": [536, 340, 154, 53], "900 K": [594, 396, 206, 87]}}, "conductivity_over_relaxation_time_1e18_per_ohm_m_s": {"300 K": [0.037, 0.36, 3.2, 18], "600 K": [0.03, 0.3, 2.8, 18], "900 K": [0.025, 0.25, 2.4, 17]}, "conductivity_over_relaxation_time_by_axis_1e18_per_ohm_m_s": {"a": {"300 K": [0.033, 0.33, 3.3, 24], "600 K": [0.031, 0.31, 3.0, 23], "900 K": [0.028, 0.28, 2.7, 22]}, "c": {"300 K": [0.047, 0.44, 3.1, 7.7], "600 K": [0.029, 0.28, 2.3, 8.3], "900 K": [0.02, 0.2, 1.7, 8.4]}}, "fermi_level_below_the_valence_band_top_eV": {"300 K": [-0.07, -0.01, 0.08, 0.31], "600 K": [-0.21, -0.09, 0.05, 0.29], "900 K": [-0.38, -0.2, -0.01, 0.27]}, "conductivity_mass_in_electron_masses": {"300 K": [0.76, 0.78, 0.88, 1.5], "600 K": [0.94, 0.94, 1.0, 1.6], "900 K": [1.1, 1.1, 1.2, 1.6]}, "seebeck_mass_in_electron_masses": {"300 K": [0.83, 0.86, 0.98, 1.1], "600 K": [0.94, 0.95, 0.97, 1.2], "900 K": [1.0, 1.0, 1.0, 1.2]}, "highest_power_factor_over_relaxation_time_1e10_W_per_m_K2_s": {"300 K": 4.8, "600 K": 11, "900 K": 18}, "doping_at_that_power_factor_per_cm3": {"300 K": 8e+19, "600 K": 2e+20, "900 K": 1e+21}, "seebeck_coefficient_at_that_power_factor_microvolt_per_K": {"300 K": 136, "600 K": 156, "900 K": 103}, "gap_of_these_bands_eV": 2.41}, "ground_state": {"method": "r²SCAN+rVV10", "program": "dft", "energy_above_hull_meV_per_atom": 14, "magnetic_order": "none"}, "notes_on_the_results": {"notes": ["The bands have a gap of 2.41 eV, against a gap of 2.52 eV without spin–orbit coupling.", "The sums count the calculated bands' states within 1.2 eV of the band edges, with BoltzTraP2's limit on the Fermi function's argument (fd._FD_XMAX) set to 60. For the second set, our script finds the mean squared velocity at each energy in bins of 0.005 meV, on up to eight randomly shifted k-meshes.", "BoltzTraP2 interpolated the bands from 1,046 k-points that symmetry leaves distinct, and misses further points near the edges by about 1 meV. The crystal's lattice planes lie up to 16.8 Å apart, so each k-point near a band edge was put on a line of 16 across the zone, at right angles to those planes. As a check, the sums were repeated with lines of half as many, and with a Fourier series that is smoother from one line to the next, each time with other random shifts. That changes the given tables of Seebeck coefficients and conductivities by 5% or less, with a coefficient's size taken as at least 86 μV/K and at most 500.", "The highest power factor is sought among the dopings of 10¹⁷ to 10²¹ per cm³ that give the coefficient the carriers' own sign, and leave the Fermi level within 0.5 eV of the gap. At 900 K it is still rising at one of those limits."]}, "run_times": {"this_property": ["r²SCAN single point, 2 runs (10 atoms): 7 s (49 k-points) and 12 s (196 k-points) on 4 vCPUs (AMD EPYC).", "r²SCAN single point with band energies, 2 runs (10 atoms, 49 k-points): 8 s (bands at 8 k-points) and 13 s (bands at 28 k-points) on 4 vCPUs (AMD EPYC).", "r²SCAN+SOC single point with band energies, 3 runs (10 atoms, 49 k-points): from 13 s (bands at 24 k-points) to 41 s (bands at 94 k-points) on 16 vCPUs (AMD EPYC), summing to 77 s.", "r²SCAN+SOC single point with band energies, 4 runs (10 atoms, 49 k-points): from 37 s (bands at 225 k-points) to 2.5 min (bands at 226 k-points) on 16 vCPUs (Intel Xeon), summing to 7.8 min.", "BoltzTraP2, band interpolation and Boltzmann transport, 3 runs (10 atoms, 13 bands): from 14 s (530 irreducible k-points) to 37 s (1,046 irreducible k-points) on 4 vCPUs, summing to 86 s.", "Together these used 2.6 vCPU-hours."]}}